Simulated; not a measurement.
{"material": "HfO2 with Ti on 6.25% of the cation sites, as a (001) film at +2% biaxial strain", "wanted": "its permittivity, stiffness and piezoelectric constants", "series": ["Fluorite oxides with 2 Ti on cation sites, in a cell of 32 formula units, as a (001) film at +2% strain: the host changes", "HfO2 with 2 X on cation sites, in a cell of 32 formula units, as a (001) film at +2% strain: the element X changes", "HfO2 with 2 Ti on cation sites, in a cell of 32 formula units, as a (001) film: the strain changes", "HfO2 with n Ti on cation sites, in a cell of 32 formula units, as a (001) film at +2% strain: the number n changes"], "method": "Plane-wave PAW DFT in our DFT code, at 0 K, in a neutral periodic cell of 32 formula units, Hf30Ti2O64, with a smooth cutoff centred at 570 eV (510 in HSE06). Structures were searched with the learned potential PET-MAD, and relaxed on the forces of r²SCAN+rVV10. The cations are in one fixed quasi-random arrangement. The search for the tetragonal phase leans against forms in which Hf and Zr lose their eighth bond, so such a form can lie lower. The film is a bulk cell with no surfaces, whose plane is held at this strain from the same composition's stress-free polar phase (positive is tensile). It can stretch and shear out of that plane. The other phases are clamped to that plane, each in the lowest of the orientations that fit it best. One that wasn't found may last in an orientation that fits less well. Values in r²SCAN, PBEsol and LDA are each relaxed again in that functional, on its own lattice. Gaps are between the last filled and the first empty level on four k-points that include Γ, after a search for lower electronic states, and HSE06's are on the r²SCAN+rVV10 structures. Optical permittivities and Born charges are by perturbation theory, on k-points that our DFT code refines. The ions' harmonic response, the stiffness and the Berry phases are by finite differences on the k-point (¼, ¼, ¼).", "definitions": "Permittivities are relative and at fixed strain, stiffnesses are at fixed field, and piezoelectric constants are the proper ones. All are those of one domain, with no part from moving walls, hopping defects or a change of phase. Axes 1, 2 and 3 are x, y and z, which lie along or near each cell's a, b and c. In the polar phase a is the long axis, and c points along the polarisation as counted from the fluorite structure. The tetragonal phase has a cell like the fluorite's, and its fourfold axis is that of its largest shift, which is usually a. d33f is along the normal of the film, with the plane across it clamped. A mean is a third of the trace. Stiffnesses are the slopes of the stress in the strained state, and C13 is that of σ3. The effective polar frequency is that at which one vibration with all the Born charges' strength would give the ions' part of the permittivity. The shifts are means along axis 3, for a field or a strain along it, and linearity is tested only there. Coordinations are Hoppe's effective ones.", "known_errors": ["Mean errors of r²SCAN+rVV10 against measurements at room temperature, with marks that were set beforehand: monoclinic and polar fluorites' static permittivity, 17% on 4 values (mark 25%); bulk yttria-stabilised zirconia's static permittivity, 21% on 4 values (mark 20%) and 44% on 1 change with doping, which misses; doped tetragonal and cubic films' static permittivity, 41% on 6 values (mark 25%), which misses; yttria-stabilised zirconia's optical permittivity, 9% on 1 value (mark 10%).", "For HfO2 and its alloys alone, the sizes were off by these amounts: static permittivity −31 to +145% (8 values).", "For ZrO2 and its alloys alone, the sizes were off by these amounts: static permittivity −11 to +27% (6 values); optical permittivity +9% (1 value).", "Laboratories differ by up to about half on these permittivities. Stiffnesses, piezoelectric constants, strained films and uncompensated vacancies weren't checked against measurements.", "Against denser k-meshes, in one or two doped cells, the semilocal permittivities, stiffnesses and e33 moved by 0.2% at most, and the shears' e by under 2%, but the one k-point splits tetragonal HfO2's two equal principal values by up to 6%.", "In 16 polar cells VASP, along our DFT code's patterns of shifts, differed on average by 2.9% in the ions' part of ε33, 3.7% in e33 and 0.6% in C33.", "In 3 doped hafnias, the standard deviation between two or three quasi-random arrangements was 0 to 2% in the monoclinic phase's mean static permittivity, 1 to 5% in the polar one's, 18 to 39% in the tetragonal one's and 7 to 43% in e33.", "In 5 doped zirconias, the standard deviation between two or three quasi-random arrangements was 0 to 1% in the monoclinic phase's mean static permittivity, 1 to 10% in the polar one's, 2 to 7% in the tetragonal one's and 3 to 32% in e33."], "phases": {"polar orthorhombic (Pca2₁)": {"mean_static_permittivity": {"r²SCAN+rVV10": 25.4, "r²SCAN": 26.9, "PBEsol": 27.2, "LDA": 25.7}, "static_permittivity_normal_to_the_film": {"r²SCAN+rVV10": 26.1, "r²SCAN": 27.9, "PBEsol": 27.4, "LDA": 25.5}, "static_permittivity_11_22_33": {"r²SCAN+rVV10": [21.1, 29.1, 26.1], "r²SCAN": [21.2, 31.6, 27.9], "PBEsol": [22.8, 31.4, 27.4], "LDA": [22.1, 29.6, 25.5]}, "mean_optical_permittivity": {"r²SCAN+rVV10": 4.83, "r²SCAN": 4.79, "PBEsol": 5.25, "LDA": 5.3}, "e33_C_per_m2": {"r²SCAN+rVV10": -2.21, "r²SCAN": -2.28, "PBEsol": -2.13, "LDA": -2.39}, "e31_C_per_m2": {"r²SCAN+rVV10": -3.71, "r²SCAN": -4.4, "PBEsol": -3.61, "LDA": -3.36}, "e32_C_per_m2": {"r²SCAN+rVV10": -2.15, "r²SCAN": -2.27, "PBEsol": -2.11, "LDA": -2.21}, "e15_C_per_m2": {"r²SCAN+rVV10": -0.73, "r²SCAN": -0.91, "PBEsol": -0.73, "LDA": -0.67}, "e24_C_per_m2": {"r²SCAN+rVV10": 0.44, "r²SCAN": 0.37, "PBEsol": 0.48, "LDA": 0.46}, "d33f_pm_per_V": {"r²SCAN+rVV10": -6.15, "r²SCAN": -6.45, "PBEsol": -6.21, "LDA": -6.89}, "C11_C22_C33_GPa": {"r²SCAN+rVV10": [213, 372, 366], "r²SCAN": [150, 365, 362], "PBEsol": [211, 353, 349], "LDA": [254, 368, 354]}, "C23_C13_C12_GPa": {"r²SCAN+rVV10": [106, 54, 56], "r²SCAN": [105, 34, 36], "PBEsol": [104, 58, 58], "LDA": [104, 66, 68]}, "C44_C55_C66_GPa": {"r²SCAN+rVV10": [88, 64, 108], "r²SCAN": [86, 46, 98], "PBEsol": [81, 59, 102], "LDA": [87, 71, 116]}, "gap_eV": {"r²SCAN+rVV10": 3.42, "r²SCAN": 3.47, "PBEsol": 3.03, "LDA": 3.01, "HSE06": 4.71}, "lattice_constants_A": {"r²SCAN+rVV10": [5.326, 5.098, 4.983], "r²SCAN": [5.347, 5.111, 5.002], "PBEsol": [5.323, 5.098, 4.978], "LDA": [5.273, 5.057, 4.925]}, "what_explains_them_in_r²SCAN+rVV10": {"angles_deg": [90.4, 90.0, 90.0], "volume_per_cation_site_A3": 33.83, "density_g_per_cm3": 9.931, "by_element": {"Ti": {"coordination": 5.4, "bond_A": 1.986, "bader_charge_e": 2.36, "mean_born_charge_e": 5.22, "shift_against_O_pm_per_MV_per_cm": 1.16, "shift_against_O_pm_per_percent_of_strain": -1.84}, "Hf": {"coordination": 6.6, "bond_A": 2.137, "bader_charge_e": 2.74, "mean_born_charge_e": 5.23, "shift_against_O_pm_per_MV_per_cm": 0.86, "shift_against_O_pm_per_percent_of_strain": -1.43}, "O": {"coordination": 3.3, "bond_A": 2.126, "bader_charge_e": -1.36, "mean_born_charge_e": -2.61}}, "mean_stress_in_the_plane_GPa": 7.7, "anions'_mean_polar_shift_A": 0.248, "effective_polar_frequency_per_cm": 279, "ions'_part_of_the_permittivity_33": {"linear": 21.3, "between fields of ±1 MV/cm": 21.4}, "with_the_ions_clamped": {"e33_C_per_m2": 0.58, "C33_GPa": 438}, "ions'_part_of_e33_C_per_m2": {"linear": -2.79, "between strains of ±0.5%": -2.8}}, "second_code": {"method": "VASP 6.6.1, in r²SCAN+rVV10 at 600 eV on a shifted 2×2×2 k-mesh, from its own forces, stresses and Berry phases at our DFT code's structure, with the ions free only along our DFT code's patterns of shifts", "ions'_part_of_the_permittivity_33": {"our DFT code": 21.33, "VASP": 20.69}, "e33_C_per_m2": {"our DFT code": -2.21, "VASP": -2.26}, "C33_GPa": {"our DFT code": 366, "VASP": 368}}}, "tetragonal (P4₂/nmc)": {"not_found": "It relaxed to a structure nearer to the monoclinic phase. It ended 0.06 Å rms from the pure monoclinic phase, with 0 atoms over 0.7 Å from its sites, and 7% of the way to the Pbcn phase."}, "monoclinic (P2₁/c)": {"orientation": "It has its long axis (when stress-free) in the film's plane and its twofold axis in the film's plane.", "mean_static_permittivity": {"r²SCAN+rVV10": 18.5, "r²SCAN": 19.0, "PBEsol": 19.4, "LDA": 18.4}, "static_permittivity_normal_to_the_film": {"r²SCAN+rVV10": 21.5, "r²SCAN": 22.2, "PBEsol": 22.6, "LDA": 21.5}, "static_permittivity's_principal_values": {"r²SCAN+rVV10": [15.1, 18.7, 21.7], "r²SCAN": [15.5, 19.3, 22.4], "PBEsol": [15.9, 19.5, 22.7], "LDA": [15.1, 18.5, 21.5]}, "mean_optical_permittivity": {"r²SCAN+rVV10": 4.68, "r²SCAN": 4.65, "PBEsol": 5.07, "LDA": 5.1}, "gap_eV": {"r²SCAN+rVV10": 3.35, "r²SCAN": 3.36, "PBEsol": 2.96, "LDA": 2.95, "HSE06": 4.62}, "lattice_constants_A": {"r²SCAN+rVV10": [5.326, 5.098, 5.098], "r²SCAN": [5.347, 5.111, 5.109], "PBEsol": [5.323, 5.098, 5.097], "LDA": [5.273, 5.057, 5.054]}, "what_explains_them_in_r²SCAN+rVV10": {"angles_deg": [90.0, 99.6, 90.0], "volume_per_cation_site_A3": 34.12, "density_g_per_cm3": 9.846, "by_element": {"Ti": {"coordination": 5.6, "bond_A": 2.0, "bader_charge_e": 2.35, "mean_born_charge_e": 5.09, "shift_against_O_pm_per_MV_per_cm": 1.07}, "Hf": {"coordination": 6.7, "bond_A": 2.121, "bader_charge_e": 2.72, "mean_born_charge_e": 5.16, "shift_against_O_pm_per_MV_per_cm": 0.59}, "O": {"coordination": 3.4, "bond_A": 2.116, "bader_charge_e": -1.35, "mean_born_charge_e": -2.58}}, "mean_stress_in_the_plane_GPa": -0.2, "effective_polar_frequency_per_cm": 339, "ions'_part_of_the_permittivity_33": {"linear": 16.7, "between fields of ±1 MV/cm": 16.7}}}}, "changes": {"from": "HfO2 with Ti on 6.25% of the cation sites, as a (001) film at 0% biaxial strain", "the polar phase's static permittivity normal to the film": {"r²SCAN+rVV10": 2.5, "r²SCAN": 2.8, "PBEsol": 2.9, "LDA": 3.1, "methods_agree_on_the_sign": "yes"}, "the polar phase's e33, in C/m²": {"r²SCAN+rVV10": -0.64, "r²SCAN": -0.64, "PBEsol": -0.63, "LDA": -0.87, "methods_agree_on_the_sign": "yes"}, "the polar phase's d33 with its plane clamped, in pm/V": {"r²SCAN+rVV10": -2.21, "r²SCAN": -2.26, "PBEsol": -2.28, "LDA": -3.08, "methods_agree_on_the_sign": "yes"}}, "r²SCAN+rVV10_structure_of_the_polar_phase": {"cell_A": [[10.653, 0.0, 0.0], [0.0, 10.197, 0.0], [0.001, -0.069, 9.966]], "fractional_positions": {"Ti": "0.9742 0.0021 0.9942; 0.7746 0.5023 0.7405", "Hf": "0.9835 0.9918 0.5000; 0.0143 0.7625 0.7554; 0.0181 0.7593 0.2472; 0.9797 0.4918 0.9964; 0.9881 0.4938 0.4992; 0.0135 0.2578 0.7475; 0.0151 0.2557 0.2499; 0.7641 0.9908 0.7502; 0.7687 0.9945 0.2460; 0.7359 0.7541 0.9978; 0.7346 0.7595 0.4987; 0.7681 0.4914 0.2524; 0.7309 0.2608 0.9973; 0.7368 0.2612 0.5056; 0.4865 0.9905 0.0007; 0.4852 0.9918 0.5015; 0.5122 0.7534 0.7482; 0.5178 0.7549 0.2505; 0.4821 0.4892 0.0036; 0.4845 0.4928 0.5022; 0.5140 0.2565 0.7512; 0.5187 0.2564 0.2543; 0.2646 0.9923 0.7541; 0.2685 0.9896 0.2516; 0.2348 0.7555 0.0024; 0.2327 0.7574 0.5025; 0.2634 0.4930 0.7512; 0.2651 0.4888 0.2513; 0.2342 0.2528 0.9990; 0.2355 0.2553 0.5001", "O": "0.8586 0.8564 0.8721; 0.8864 0.8569 0.6230; 0.8624 0.8571 0.3708; 0.8986 0.8672 0.1182; 0.9295 0.5930 0.8199; 0.8170 0.5906 0.5756; 0.9334 0.5922 0.3243; 0.8187 0.5936 0.0770; 0.8505 0.3672 0.8677; 0.8912 0.3607 0.6226; 0.8653 0.3559 0.3737; 0.8877 0.3540 0.1205; 0.9312 0.0921 0.8284; 0.8199 0.0942 0.5775; 0.9332 0.0914 0.3239; 0.8181 0.0911 0.0667; 0.6101 0.8822 0.8749; 0.6367 0.8929 0.6253; 0.6136 0.8914 0.3754; 0.6443 0.8870 0.1247; 0.6852 0.6421 0.8171; 0.5672 0.6607 0.5693; 0.6833 0.6559 0.3237; 0.5689 0.6557 0.0704; 0.5983 0.3773 0.8872; 0.6453 0.3965 0.6383; 0.6154 0.3915 0.3833; 0.6379 0.3918 0.1315; 0.6795 0.1523 0.8242; 0.5695 0.1605 0.5717; 0.6859 0.1583 0.3246; 0.5702 0.1533 0.0786; 0.3593 0.8572 0.8771; 0.3869 0.8577 0.6279; 0.3638 0.8554 0.3775; 0.3955 0.8582 0.1267; 0.4311 0.5906 0.8244; 0.3184 0.5928 0.5747; 0.4336 0.5885 0.3220; 0.3157 0.5895 0.0754; 0.3540 0.3588 0.8771; 0.3892 0.3591 0.6275; 0.3637 0.3569 0.3779; 0.3881 0.3535 0.1275; 0.4317 0.0912 0.8251; 0.3184 0.0908 0.5744; 0.4342 0.0912 0.3251; 0.3173 0.0884 0.0719; 0.1043 0.8973 0.8878; 0.1358 0.8923 0.6323; 0.1130 0.8910 0.3809; 0.1506 0.8771 0.1372; 0.1792 0.6598 0.8230; 0.0673 0.6587 0.5761; 0.1816 0.6538 0.3269; 0.0671 0.6524 0.0723; 0.1060 0.3901 0.8748; 0.1393 0.3908 0.6253; 0.1135 0.3897 0.3753; 0.1373 0.3827 0.1253; 0.1811 0.1595 0.8193; 0.0681 0.1572 0.5718; 0.1825 0.1567 0.3206; 0.0634 0.1413 0.0693"}}, "run_times": ["one phase's search with PET-MAD, and its r²SCAN+rVV10 relaxations in our DFT code, 3 runs (96 atoms): 227 to 421 s each on 4 vCPUs (AMD EPYC).", "one phase's search with PET-MAD, and its r²SCAN+rVV10 relaxations in our DFT code, 3 runs (96 atoms): 167 to 474 s each on 8 vCPUs (AMD EPYC).", "one phase's r²SCAN+rVV10 relaxations in our DFT code as a clamped film, with starts and steps from PET-MAD, 3 runs (96 atoms): 262 to 323 s each on 8 vCPUs (Intel Xeon).", "r²SCAN+rVV10 relaxations and responses to fields and strains, for 2 phases, in our DFT code (96 atoms): 2,012 s on 16 vCPUs (AMD EPYC).", "the phases relaxed again in r²SCAN, in our DFT code, with steps from PET-MAD (96 atoms): 226 s on 8 vCPUs (Intel Xeon).", "r²SCAN relaxations and responses to fields and strains, for 2 phases, in our DFT code (96 atoms): 3,215 s on 16 vCPUs (Intel Xeon).", "the phases relaxed again in PBEsol, in our DFT code, with steps from PET-MAD (96 atoms): 187 s on 8 vCPUs (Intel Xeon).", "PBEsol relaxations and responses to fields and strains, for 2 phases, in our DFT code (96 atoms): 1,984 s on 16 vCPUs (Intel Xeon).", "the phases relaxed again in LDA, in our DFT code, with steps from PET-MAD (96 atoms): 160 s on 8 vCPUs (Intel Xeon).", "LDA relaxations and responses to fields and strains, for 2 phases, in our DFT code (96 atoms): 816 s on 16 vCPUs (AMD EPYC).", "HSE06 single points in our DFT code, with a search for lower electronic states (96 atoms): 1,168 s on 16 vCPUs (Intel Xeon)."]}